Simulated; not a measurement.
{"formula": "Ba2CrPaS6", "space_group": "P2_1/c", "property": "band gap and magnetic moments under pressure", "method": {"name": "r²SCAN, from cells of slightly less and more volume with the shape and atoms relaxed, at 0 K", "program": "dft", "known_error": "In our tests of r²SCAN on nine mostly stiff crystals without moments, the gap's dE/d ln V was on average 1.0 eV from the measured one and its dE/dP 7 meV per GPa, though a soft crystal's error per GPa can be many times that, and those tests say nothing of a magnet's slopes."}, "notes": ["The slopes leave out spin–orbit coupling, which can change them.", "The remaining notes are on the crystal's structure and ground state.", "Few compounds of Pa have been made, so a missing competing phase is likelier than usual.", "r²SCAN can choose the wrong magnetic order, or give one to a crystal that really has none."], "caution": "Some of these results are doubtful; see the notes after them.", "structure": {"cell": {"a": 7.053, "b": 7.015, "c": 12.171, "beta": 125.25}, "sites": [["Ba", "4e", 0.2435, 0.0269, 0.7485], ["Cr", "2a", 0, 0, 0], ["Pa", "2d", 0.5, 0, 0.5], ["S", "4e", 0.1871, 0.2332, 0.4732], ["S", "4e", 0.2389, 0.714, 0.4731], ["S", "4e", 0.292, 0.0017, 0.2401]], "relaxed_in": "r²SCAN", "starting_structure": "a calculated one from the Alexandria database"}, "values": {"gap_slope_with_pressure_meV_per_GPa": null, "gap_slope_with_log_volume_eV": null, "least_direct_gap_slope_with_log_volume_eV": -3.4, "log_moment_slope_with_log_volume": 0.36, "hydrostatic_bulk_modulus_GPa": 71.8}, "ground_state": {"method": "r²SCAN", "program": "dft", "energy_above_hull_meV_per_atom": 0, "band_gap_eV": 1.62, "band_gap_with_spin_orbit_eV": 1.54, "magnetic_order": "antiferromagnetic"}, "notes_on_the_results": {"notes": ["With 2% less and more volume (steps of 0.02 in ln V), and the shape and atoms relaxed, in the same magnetic order, the pressure changes by +1.50 and −1.37 GPa, which is a bulk modulus of 71.8 GPa. Each 1% of volume changes a by 0.28%, b by 0.39% and c by 0.32%, and the angles too.", "The r²SCAN gap changes by +63 meV when squeezed and by −75 meV when stretched. Those make no single slope, as the bottom of the conduction bands moves to another k-point when squeezed. The squeezed side alone gives a dE/d ln V of −3.13 eV and the stretched side −3.76, and neither counts as a result.", "The least direct gap changes by +65 meV when squeezed and by −71 meV when stretched, so its dE/d ln V is −3.40 eV and its dE/dP is 47.4 meV per GPa.", "The integral of the spin density's size, which is 0.35 μB per atom, changes by −0.70% when squeezed and by +0.75% when stretched, so d ln m/d ln V is 0.36.", "The remaining notes are on the crystal's structure and ground state.", "Without a U, the gap in r²SCAN of a compound with moments on an open d shell can be several times too narrow."]}, "run_times": {"this_property": ["r²SCAN relaxation in a fixed cell, 9 runs (20 atoms, 90 k-points, spin-polarised): from 73 s (2 steps) to 6.0 min (5 steps) on 16 vCPUs, summing to 36 min.", "r²SCAN single point with band energies, 3 runs (20 atoms, 90 k-points, spin-polarised): from 26 s to 76 s (both of those: bands at 49 k-points) on 16 vCPUs, summing to 2.9 min.", "Together these used 10 vCPU-hours."]}}